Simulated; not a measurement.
{"formula": "Ba3InRu2O9", "space_group": "P6_3/mmc", "property": "surface energy and band edges", "of": {"face": "(0 0 0 1)", "termination": "half a plane of In, with 3 O at 1.23 Å beneath it as cut"}, "method": {"name": "r²SCAN on a slab, with HSE06 for the band edges that are marked so", "program": "dft", "known_error": "Magnets with a gap are untested, and on ten faces of other crystals ionisation energies were on average 0.8 eV too low in r²SCAN and 0.4 eV off in HSE06, and up to 1.7 and 1.1 too low."}, "notes": ["The slab was started in the crystal's magnetic order, and no other was tried at the face.", "The band edges are the crystal's own, and leave out the face's states in the gap.", "The moments are sizes, for each element's outermost atoms, however deep those lie. Each is within a sphere whose radius is about 0.4 of its atom's shortest bond, so a change in that bond at the face changes the value by that alone.", "The cut leaves half of one plane on each side, and a face that ends in a whole plane can have very different values.", "The cut breaks 20.2 Ba–O (3.03 Å) and 10.1 In–O (2.14 Å) bonds per nm², for the two new faces together.", "The slab's atoms weren't shaken in DFT, so any distortion that orders the orbitals at the face may have been missed. In our tests with a U on six faces whose ions have a choice of orbitals, shaking lowered two surface energies, by 12 and 23%.", "The slab is bare and stoichiometric. A learned potential (PET-OMat) chose its cut and starting positions, from which r²SCAN relaxed it, with its middle held. A reconstruction may have been missed.", "The remaining notes are on the crystal's structure and ground state.", "r²SCAN can choose the wrong magnetic order, or give one to a crystal that really has none."], "caution": "Some of these results are doubtful; see the notes after them.", "structure": {"cell": {"a": 5.855, "c": 14.258}, "sites": [["Ba", "2b", 0, 0, 0.25], ["Ba", "4f", "1/3", "2/3", 0.0926], ["In", "2a", 0, 0, 0], ["Ru", "4f", "1/3", "2/3", 0.6603], ["O", "6h", 0.5117, 0.0234, 0.25], ["O", "12k", 0.1721, 0.3442, 0.5865]], "relaxed_in": "r²SCAN", "starting_structure": "a measured one from the Crystallography Open Database", "slab": {"atoms": 120, "thickness_A": 28.5, "surface_cell": {"a": 5.86, "b": 10.14, "gamma": 90.0}}}, "values": {"surface_energy_J_per_m2": 0.97, "ionisation_energy_eV": 4.94, "electron_affinity_eV": 4.3, "ionisation_energy_hse06_eV": 5.53, "electron_affinity_hse06_eV": 3.97, "gap_at_face_eV": 0.54, "filled_surface_states_above_valence_top_eV": 0.11, "tensile_surface_stress_averaged_over_directions_N_per_m": 0.8, "outer_atoms_move_out_from_slab_middle_A": {"In": 0.27}, "moment_within_spheres_of_topmost_atoms_μB": {"Ru": 1.33}, "their_moment_within_spheres_in_the_crystal_μB": {"Ru": 1.37}}, "ground_state": {"method": "r²SCAN", "program": "dft", "energy_above_hull_meV_per_atom": 0, "magnetic_order": "antiferromagnetic"}, "notes_on_the_results": {"notes": ["Another cut of this face, which the learned potential puts about as low or lower, wasn't calculated to the end or failed a check.", "The remaining notes are on the crystal's structure and ground state.", "Without a U, the gap in r²SCAN of a compound with moments on an open d shell can be several times too narrow.", "The ground state leaves out spin–orbit coupling, which is strong on Ru, and can change or remove the moments, and with them the order and any gap."]}, "run_times": {"this_property": ["The learned potential PET-OMat, first guess at the structure, which DFT may not use (30 atoms): 8 s on 4 vCPUs (Intel Xeon).", "The learned potential PET-OMat, screening and relaxations of candidate slabs, 4 runs: from 97 s (at most 96 atoms, 1 face) to 8.4 min (at most 200 atoms, 9 faces) on 16 vCPUs, summing to 16 min.", "r²SCAN single point, 19 runs (spin-polarised): from 18 s (30 atoms, 75 k-points) to 14 min (90 atoms, 40 k-points, cell with vacuum) on 16 vCPUs (AMD EPYC), summing to 78 min.", "r²SCAN single point, 4 runs (150 atoms, 40 k-points, spin-polarised, cell with vacuum): 22 to 30 min each on 32 vCPUs (Intel Xeon), summing to 1.8 h.", "r²SCAN single point, 4 runs (spin-polarised): from 44 s (30 atoms, 16 k-points, cell with vacuum) to 4.5 min (30 atoms, 70 k-points) on 4 vCPUs, summing to 10 min.", "r²SCAN relaxation in a fixed cell, 11 runs (spin-polarised, cell with vacuum): from 34 s (30 atoms, 16 k-points, 6 steps) to 25 min (90 atoms, 21 k-points, 13 steps) on 16 vCPUs, summing to 76 min.", "r²SCAN relaxation in a fixed cell, 2 runs (150 atoms, 21 k-points, spin-polarised, cell with vacuum): 14 min (8 steps) and 21 min (9 steps) on 32 vCPUs (AMD EPYC).", "HSE06 single point with band energies (30 atoms, 32 k-points, bands at 2 k-points, spin-polarised): 2.5 min on 16 vCPUs (AMD EPYC).", "r²SCAN single point with band energies, 2 runs (30 atoms, bands at 1 k-point, spin-polarised): 25 s (32 k-points) and 31 s (50 k-points) on 4 vCPUs (AMD EPYC).", "r²SCAN single point with band energies, 2 runs (120 atoms, bands at 18 k-points, spin-polarised, cell with vacuum): 9.0 min (15 k-points) and 9.8 min (10 k-points) on 16 vCPUs (AMD EPYC).", "HSE06 single point, 3 runs (spin-polarised, cell with vacuum): from 4.5 min (60 atoms, 6 k-points) to 28 min (90 atoms, 8 k-points) on 16 vCPUs (AMD EPYC), summing to 39 min.", "HSE06 single point (90 atoms, 8 k-points, spin-polarised, cell with vacuum): 9.9 min on 32 vCPUs (AMD EPYC).", "HSE06 single point, with its SCF unconverged (90 atoms, 6 k-points, spin-polarised, cell with vacuum): 14 min on 32 vCPUs (AMD EPYC).", "HSE06 single point, unfinished (90 atoms, 6 k-points, spin-polarised, cell with vacuum): 20 h on 32 vCPUs (AMD EPYC).", "Together these used 790 vCPU-hours.", "These runs were for 5 cuts of its faces together."]}}